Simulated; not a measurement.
{"material": "amorphous SiO₂/largely crystalline HfO₂ with an oxide layer of 50% Eu and 50% Lu, at 10.9×10¹⁴ cations/cm²", "family": "thinner and thicker dipole layers between amorphous silica and largely crystalline hafnia", "design": {"dopant": "Eu", "codopant": "Lu", "share": 50, "cations": 12}, "added_cations_1e14_per_cm2": {"Eu": 5.44, "Lu": 5.44}, "method": "Learned potentials made this structure. NEP89 quenched the two films, and PET-MAD relaxed them, and then, with every mass set to 25 u, melted the middle of the stack at 5000 K, held it at 3200 K for 4.5 ps, cooled it to 1400 K in 9 ps and then to 100 K, and relaxed it. r²SCAN in VASP at 420 eV (PAW, Γ point, dipole correction) then relaxed it for up to 12 steps, towards 0.12 eV/Å. Atoms tagged 0 stayed where the potentials put them, and those tagged 2 moved as one body. A threshold shift is the vacuum step of a blank, which is the same stack with a layer of HfO₂, less this stack's. The learned potential is poor for open 4f shells, so it melted Y in place of Eu, and only the DFT relaxation tells the two apart. There Eu is trivalent, with its 4f electrons held in the core, so their levels are left out of the gap. Our DFT code has no PAW file of Eu, Gd or Yb with 4f in the core, so VASP calculated these cells. The undoped ones are our DFT code's. The blank's layer has as many cations as this one. What HSE06 adds to the blank is taken from a blank with eight. No cell was tested for whether bonds still join the silica to the hafnia.", "check_against_measurements": "At this dose the method failed its check. With La, Al and Y, mean shifts from the blank were 0.37 V off, where predicting no shift gives 0.29, though the three came out in the measured order. From the stack with no layer, which wasn't the check's zero, they were 0.20 V off. The measured values were interpolated or scaled from other doses, and the other elements and quantities are unchecked at this one. No measured shift was compared for Eu. No measured shift was compared for Lu.", "limits": "There is no silicon channel, gate metal or fixed charge, and the layer was put at the interface by hand. The potentials have no explicit long-range electrostatics. PET-MAD's energies favour large dipoles more than r²SCAN's do, so it probably exaggerates differences between layers. The slab's free faces can set its gap. The melt's height is fixed by an assumed volume for each oxide, which the added thickness mostly repeats.", "note": "This is one small glass. Its step scatters from glass to glass by 0.6 to 1.2 V, depending on the layer, so only the mean of many is a prediction. A state's shares are of its weight inside VASP's PAW spheres, and another division would give other shares.", "zero_of_the_shifts": "The blank only adds HfO₂ to HfO₂, which should shift nothing, yet its vacuum step lies 0.41 ± 0.05 V from that of the stack with no layer, for an unknown cause. So the zero of these shifts is unsure by about that much, and those from the blank were mostly more negative than the measured ones.", "threshold_shift_of_all_cells_V": {"mean": -0.545, "standard_error": 0.083, "cells": 128, "mean_from_the_stack_with_no_layer": -0.135}, "r2SCAN": {"vacuum_step_hafnia_less_silica_eV": -1.383, "slab_gap_eV": 4.131, "highest_filled_state_shares": {"Si": 0.0, "O": 0.98, "Hf": 0.0, "Eu": 0.01, "Lu": 0.01}, "lowest_empty_state_shares": {"Si": 0.02, "O": 0.22, "Hf": 0.23, "Eu": 0.41, "Lu": 0.12}, "threshold_shift_V": 0.068, "largest_force_left_eV_per_angstrom": 0.229, "dopants": {"Eu": {"effective_coordination_number": 5.35, "oxygen_bond_angstrom": 2.312, "share_of_its_oxygens_on_Si": 0.61, "share_of_its_oxygens_on_Hf": 0.43}, "Lu": {"effective_coordination_number": 5.09, "oxygen_bond_angstrom": 2.197, "share_of_its_oxygens_on_Si": 0.55, "share_of_its_oxygens_on_Hf": 0.45}}, "Si_O_Si_bridges": 35, "oxygens_on_one_Si": 26, "O_O_bonds": 0}, "structure_from_the_learned_potentials": {"cell_angstrom": [10.5, 10.5, 30.0], "elements": "Si Si Si Si O Si O O O O O O O O Si O Si O O O O Si Si O Si O Si Si O Si O Si O O Si O O Si Si O Si O O O Si O Si O O O O O O O O Si O O O Si O O O O O O Si O O O Si O O O O Hf Hf Hf O O Hf O Hf O Hf O O Hf O O Hf Hf O O Hf Hf O O Hf Hf O O O O Hf O O Hf O Hf O O Hf O O O O O O O Hf O O O O Hf Hf O O O O O Hf Hf O O O O O O O O Hf Hf Eu O Eu O O O O O O O Eu O O O Lu O Lu Eu O Lu O O Lu Eu Lu Lu Eu O O O", "tags": "101101010100101010011001100100000010100100011100110111110010110101011110122222222111122111122121111111221112212121212212111211212211122212122222111111111111111111111111111111", "positions_angstrom": [[6.924, 3.734, 16.526], [0.029, 0.477, 6.09], [8.987, 9.977, 13.088], [1.833, 10.006, 10.503], [0.359, 4.674, 5.451], [9.923, 3.654, 13.118], [9.82, 3.483, 7.473], [0.37, 3.054, 11.964], [0.684, 6.24, 7.661], [6.931, 2.138, 16.272], [0.181, 1.954, 5.439], [3.672, 9.9, 7.742], [9.995, 6.931, 10.369], [10.15, 7.222, 5.462], [4.939, 3.704, 9.366], [7.643, 7.976, 5.54], [10.394, 5.9, 9.097], [6.54, 6.491, 7.338], [8.519, 3.264, 5.17], [1.606, 0.983, 11.095], [1.682, 8.861, 11.664], [5.299, 6.483, 8.35], [2.772, 0.63, 7.141], [0.094, 4.771, 14.131], [7.113, 9.549, 9.958], [7.267, 3.893, 7.392], [9.726, 9.904, 8.611], [7.512, 8.868, 15.751], [4.418, 3.445, 7.841], [9.18, 8.419, 5.966], [9.658, 9.838, 5.291], [4.358, 3.107, 6.271], [4.987, 6.878, 5.259], [2.139, 1.494, 8.369], [4.295, 4.163, 12.16], [1.559, 10.446, 6.299], [4.95, 5.681, 12.307], [0.732, 6.16, 6.031], [6.57, 6.749, 5.75], [4.874, 7.809, 9.289], [3.713, 6.039, 5.922], [9.44, 8.628, 7.586], [3.912, 6.239, 7.526], [8.641, 9.23, 14.611], [4.495, 9.445, 9.003], [7.588, 7.966, 9.923], [8.556, 4.02, 8.347], [9.779, 0.637, 7.535], [8.13, 0.692, 12.586], [8.423, 3.939, 12.597], [2.232, 6.563, 5.529], [0.77, 4.705, 9.677], [5.525, 5.288, 9.411], [4.029, 8.216, 12.962], [8.795, 3.07, 9.664], [8.646, 7.476, 11.119], [7.074, 5.351, 5.099], [8.817, 5.601, 8.67], [9.854, 2.418, 14.23], [9.993, 3.36, 5.862], [9.107, 8.735, 12.036], [6.017, 10.0, 8.825], [3.708, 4.437, 5.574], [0.63, 9.694, 9.41], [3.584, 1.677, 6.182], [5.869, 4.065, 17.738], [7.146, 3.866, 5.768], [6.013, 2.621, 9.766], [3.447, 9.768, 10.19], [8.513, 10.335, 9.629], [2.483, 8.636, 13.042], [5.812, 2.971, 5.537], [8.537, 4.178, 16.618], [0.83, 6.557, 24.848], [7.834, 6.556, 24.841], [4.333, 10.438, 23.37], [6.082, 2.602, 24.471], [7.833, 10.44, 23.372], [6.083, 4.073, 23.078], [9.585, 6.601, 22.885], [9.582, 2.602, 24.477], [1.754, 2.402, 15.368], [6.288, 6.7, 20.819], [6.038, 0.549, 18.972], [4.364, 9.566, 19.383], [6.084, 6.6, 22.885], [9.583, 4.073, 23.087], [2.46, 1.528, 17.047], [4.292, 0.191, 21.19], [4.354, 5.618, 21.205], [10.391, 3.355, 15.942], [7.833, 5.188, 23.368], [7.829, 3.75, 24.898], [0.804, 5.387, 21.298], [0.833, 5.19, 23.373], [6.102, 0.484, 16.94], [2.724, 0.474, 18.993], [1.016, 0.215, 21.216], [1.106, 4.076, 18.789], [2.541, 1.443, 20.799], [2.622, 5.393, 19.233], [7.719, 0.124, 21.208], [2.579, 1.353, 22.888], [2.582, 9.326, 23.087], [7.89, 9.2, 19.62], [0.471, 2.419, 17.641], [4.87, 8.964, 17.513], [0.831, 10.44, 23.374], [6.084, 1.35, 22.888], [4.418, 4.345, 19.266], [2.579, 6.604, 22.89], [9.564, 10.278, 19.284], [4.333, 5.188, 23.369], [4.224, 0.838, 16.342], [4.334, 6.555, 24.843], [8.082, 7.95, 21.188], [9.582, 9.324, 23.082], [4.334, 3.748, 24.896], [3.056, 3.192, 18.126], [6.084, 9.322, 23.081], [6.257, 1.61, 20.777], [4.521, 2.786, 20.507], [7.758, 5.378, 21.214], [0.832, 1.307, 24.848], [3.793, 6.89, 15.769], [9.486, 6.458, 20.674], [2.582, 2.602, 24.474], [6.089, 9.538, 15.272], [7.831, 8.998, 24.898], [0.83, 9.0, 24.899], [2.957, 8.251, 19.706], [5.488, 6.116, 19.04], [2.323, 6.654, 20.793], [2.581, 7.852, 24.475], [4.333, 8.997, 24.897], [0.833, 3.75, 24.901], [0.568, 7.704, 20.316], [7.833, 1.307, 24.847], [5.915, 8.572, 20.105], [4.332, 1.306, 24.842], [2.583, 4.074, 23.084], [9.582, 1.353, 22.891], [6.083, 7.85, 24.471], [9.582, 7.851, 24.471], [7.418, 2.296, 11.308], [2.505, 9.99, 14.006], [0.954, 9.258, 18.824], [6.341, 4.767, 15.384], [1.628, 7.584, 14.006], [5.695, 3.334, 12.517], [3.094, 4.078, 13.245], [0.888, 4.954, 16.671], [6.292, 9.623, 11.323], [3.826, 3.791, 10.614], [5.559, 6.491, 16.902], [9.982, 5.206, 19.033], [7.509, 7.278, 16.054], [0.078, 7.994, 17.065], [9.598, 1.451, 20.669], [8.406, 7.308, 18.903], [5.504, 7.63, 11.561], [2.228, 5.542, 14.729], [1.046, 2.73, 20.296], [0.756, 2.66, 9.714], [7.807, 2.606, 20.358], [1.828, 10.063, 16.696], [9.351, 6.32, 17.3], [1.409, 1.522, 13.276], [6.777, 5.033, 13.315], [3.908, 9.13, 15.573], [0.506, 9.09, 15.276], [10.494, 10.381, 13.515], [7.559, 6.677, 12.074], [7.733, 9.68, 17.166]]}, "structure_after_r2SCAN": {"cell_angstrom": [10.5, 10.5, 30.0], "elements": "Si Si Si Si O Si O O O O O O O O Si O Si O O O O Si Si O Si O Si Si O Si O Si O O Si O O Si Si O Si O O O Si O Si O O O O O O O O Si O O O Si O O O O O O Si O O O Si O O O O Hf Hf Hf O O Hf O Hf O Hf O O Hf O O Hf Hf O O Hf Hf O O Hf Hf O O O O Hf O O Hf O Hf O O Hf O O O O O O O Hf O O O O Hf Hf O O O O O Hf Hf O O O O O O O O Hf Hf Eu O Eu O O O O O O O Eu O O O Lu O Lu Eu O Lu O O Lu Eu Lu Lu Eu O O O", "tags": "101101010100101010011001100100000010100100011100110111110010110101011110122222222111122111122121111111221112212121212212111211212211122212122222111111111111111111111111111111", "positions_angstrom": [[7.176, 3.572, 16.413], [0.029, 0.477, 6.09], [9.152, 9.924, 13.01], [1.875, 9.981, 10.426], [0.359, 4.674, 5.451], [10.022, 3.569, 13.1], [9.82, 3.483, 7.473], [0.432, 3.027, 11.891], [0.684, 6.24, 7.661], [7.199, 1.983, 16.118], [0.181, 1.954, 5.439], [3.672, 9.9, 7.742], [10.066, 6.88, 10.35], [10.15, 7.222, 5.462], [4.973, 3.688, 9.345], [7.643, 7.976, 5.54], [10.419, 5.862, 9.077], [6.54, 6.491, 7.338], [8.519, 3.264, 5.17], [1.639, 0.957, 10.994], [1.761, 8.788, 11.542], [5.299, 6.483, 8.35], [2.772, 0.63, 7.141], [0.198, 4.688, 14.105], [7.14, 9.489, 9.918], [7.267, 3.893, 7.392], [9.726, 9.904, 8.611], [7.752, 8.72, 15.619], [4.418, 3.445, 7.841], [9.18, 8.419, 5.966], [9.658, 9.838, 5.291], [4.358, 3.107, 6.271], [4.987, 6.878, 5.259], [2.139, 1.494, 8.369], [4.377, 4.066, 12.135], [1.559, 10.446, 6.299], [4.977, 5.599, 12.356], [0.732, 6.16, 6.031], [6.57, 6.749, 5.75], [4.893, 7.812, 9.269], [3.713, 6.039, 5.922], [9.44, 8.628, 7.586], [3.912, 6.239, 7.526], [8.88, 9.164, 14.528], [4.536, 9.459, 8.986], [7.661, 7.924, 9.848], [8.556, 4.02, 8.347], [9.779, 0.637, 7.535], [8.185, 0.58, 12.589], [8.512, 3.845, 12.609], [2.232, 6.563, 5.529], [0.791, 4.65, 9.618], [5.534, 5.298, 9.425], [4.143, 8.125, 12.802], [8.83, 3.066, 9.649], [8.705, 7.426, 11.058], [7.074, 5.351, 5.099], [8.817, 5.601, 8.67], [10.044, 2.322, 14.198], [9.993, 3.36, 5.862], [9.18, 8.67, 11.968], [6.068, 9.969, 8.773], [3.708, 4.437, 5.574], [0.646, 9.665, 9.365], [3.584, 1.677, 6.182], [6.103, 3.872, 17.613], [7.146, 3.866, 5.768], [6.046, 2.597, 9.704], [3.506, 9.815, 10.166], [8.525, 10.33, 9.642], [2.602, 8.551, 12.893], [5.812, 2.971, 5.537], [8.763, 4.058, 16.552], [1.184, 6.398, 24.61], [8.187, 6.398, 24.602], [4.687, 10.279, 23.132], [6.436, 2.444, 24.232], [8.186, 10.281, 23.134], [6.436, 3.914, 22.84], [9.938, 6.443, 22.647], [9.935, 2.443, 24.239], [1.976, 2.379, 15.329], [6.659, 6.579, 20.606], [6.276, 0.469, 18.766], [4.695, 9.462, 19.228], [6.437, 6.442, 22.647], [9.937, 3.915, 22.848], [2.761, 1.439, 16.913], [4.645, 0.053, 21.002], [4.684, 5.442, 21.001], [10.626, 3.224, 15.906], [8.187, 5.029, 23.129], [8.182, 3.591, 24.66], [1.161, 5.203, 21.054], [1.186, 5.031, 23.135], [6.31, 0.357, 16.763], [3.095, 0.369, 18.813], [1.37, 0.066, 20.974], [1.401, 3.971, 18.718], [2.891, 1.341, 20.596], [2.952, 5.293, 19.022], [8.046, -0.016, 20.984], [2.933, 1.195, 22.65], [2.935, 9.167, 22.848], [8.219, 9.061, 19.405], [0.737, 2.308, 17.596], [5.05, 8.969, 17.306], [1.184, 10.281, 23.135], [6.438, 1.191, 22.649], [4.716, 4.21, 19.139], [2.932, 6.446, 22.651], [9.857, 10.157, 19.076], [4.686, 5.03, 23.131], [4.48, 0.782, 16.082], [4.688, 6.396, 24.605], [8.414, 7.809, 20.978], [9.935, 9.166, 22.843], [4.687, 3.589, 24.658], [3.33, 3.051, 18.046], [6.437, 9.164, 22.843], [6.595, 1.475, 20.565], [4.834, 2.63, 20.355], [8.108, 5.242, 21.002], [1.186, 1.149, 24.61], [4.008, 6.858, 15.608], [9.823, 6.32, 20.471], [2.936, 2.443, 24.235], [6.326, 9.346, 15.103], [8.185, 8.84, 24.66], [1.183, 8.841, 24.66], [3.34, 8.13, 19.626], [5.821, 5.956, 18.881], [2.664, 6.518, 20.595], [2.935, 7.694, 24.236], [4.687, 8.838, 24.659], [1.186, 3.591, 24.662], [0.916, 7.535, 20.156], [8.186, 1.148, 24.609], [6.269, 8.426, 19.823], [4.685, 1.147, 24.604], [2.936, 3.916, 22.846], [9.935, 1.194, 22.653], [6.436, 7.692, 24.232], [9.935, 7.692, 24.233], [7.49, 2.178, 11.262], [2.682, 9.895, 13.865], [1.306, 9.155, 18.689], [6.572, 4.612, 15.276], [1.76, 7.496, 13.852], [5.797, 3.276, 12.46], [3.178, 3.832, 13.19], [1.113, 4.836, 16.594], [6.292, 9.506, 11.265], [3.876, 3.756, 10.594], [5.818, 6.377, 16.735], [10.254, 5.067, 18.867], [7.821, 7.121, 15.871], [0.39, 7.827, 16.923], [9.93, 1.303, 20.447], [8.73, 7.175, 18.715], [5.579, 7.484, 11.459], [2.385, 5.452, 14.648], [1.372, 2.591, 20.183], [0.757, 2.627, 9.69], [8.15, 2.429, 20.087], [2.114, 10.007, 16.552], [9.666, 6.182, 17.139], [1.677, 1.554, 13.181], [6.893, 4.953, 13.233], [4.157, 9.054, 15.35], [0.702, 9.073, 15.152], [10.666, 10.368, 13.334], [7.611, 6.597, 11.982], [7.913, 9.506, 17.056]]}, "run_times": ["melt and quench of 2 cells with the learned potential PET-MAD, 64 runs (174 atoms): 2,977 to 5,186 s each on 4 vCPUs (AMD EPYC, Intel Xeon).", "r²SCAN relaxation in VASP, 128 runs (174 atoms): 2,202 to 7,858 s each on 16 vCPUs (AMD EPYC, Intel Xeon).", "HSE06 single point in VASP, 4 runs (174 atoms): 1,638 to 2,605 s each on 16 vCPUs (AMD EPYC, Intel Xeon)."]}